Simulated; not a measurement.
{"formula": "Ca4Ag2Ge", "space_group": "R-3m", "property": "orbital make-up of the electronic states", "method": {"name": "r²SCAN, with Löwdin's projections of the states", "program": "our DFT code", "known_error": "In our tests on 61 crystals, our DFT code and VASP agreed within 0.05 eV on a centre and 1 point on a share nine times in ten, but another choice of orbitals often changes a share by 10 to 60% of itself, and typically moves a centre by 0.1 eV, or by 0.3 for an early metal's d and 0.7 for a metal's p."}, "notes": ["Our DFT code projects the states on free atoms' orbitals, made orthogonal by Löwdin's method, and our own script averages over energy, so counts and shares are approximate.", "A shell's centre is the mean energy of the middle 80% of its filled states, over all its element's atoms, and its marks are the means around their 10% and 90% points. Its count includes its share of the bonds, so a formally empty shell has one too.", "Energies are from the Fermi level, and states are counted down to −12 eV, or −17 for Ge 4s and Ge 4p. A shell may have gaps between its marks, so its centre is a mean and needn't be a level. Weight in a distant band can pull a mark far out, and the centre too.", "Densities of states are of both spins, and are converged to about 5%, except beside narrow peaks and in dips. Those at the Fermi level are averaged over about 0.1 eV, so beside a steep edge they take in its tail.", "The rest of the states lies in shells that aren't named, such as most elements' outer s, or in no orbital, as between the atoms. Most metals' empty p shells aren't projected on, so their neighbours' counts and shares take in part of that weight.", "The empty d shell of Ca is projected on for the shares, and not for the counts.", "The d shell of Ca is wide enough to take in part of the neighbours' states, so its weight at the Fermi level can be too high."], "values": {"filled_shells": {"Ag 4d": {"electrons_per_atom": 9.9, "centre_eV": -5.23, "lower_mark_eV": -5.3, "upper_mark_eV": -5.1}, "Ge 4s": {"electrons_per_atom": 1.8, "centre_eV": -8.13, "lower_mark_eV": -8.5, "upper_mark_eV": -4.9}, "Ge 4p": {"electrons_per_atom": 4.2, "centre_eV": -1.8, "lower_mark_eV": -3.9, "upper_mark_eV": -0.9}}, "states_at_the_fermi_level_per_eV_per_atom": 0.29, "mean_states_per_eV_per_atom_in_ranges_from_the_fermi_level": {"−1.5 to 0 eV": 0.48, "−0.3 to 0 eV": 0.28, "0 to 0.3 eV": 0.37, "0 to 1.5 eV": 0.68}, "shares_at_the_fermi_level_percent": {"Ca 3d": 52, "Ge 4p": 7, "Ag 4d": 1, "Ge 4s": 1, "the rest": 38}, "states_at_the_fermi_level_per_eV_per_atom_of_its_element": {"Ca 3d": 0.26, "Ag 4d": 0.015, "Ge 4s": 0.027, "Ge 4p": 0.14}}, "structure": {"cell": {"a": 5.136, "c": 25.345}, "sites": [["Ca", "6c", 0, 0, 0.1238], ["Ca", "6c", 0, 0, 0.3742], ["Ag", "6c", 0, 0, 0.2487], ["Ge", "3a", 0, 0, 0]], "relaxed_in": "r²SCAN", "starting_structure": "a calculated one from the Alexandria database"}, "ground_state": {"method": "r²SCAN", "program": "our DFT code", "energy_above_hull_meV_per_atom": 113, "magnetic_order": "none"}, "notes_on_the_results": {"notes": ["Within 1.5 eV of the Fermi level the density of states, per eV and atom and averaged over about 0.1 eV, is highest (1.06) at −1.40 eV. It stays above half of that from −1.73 to −1.07 eV, which reaches beyond those 1.5 eV. Within 1.5 eV of the Fermi level it is lowest (0.11) at −0.80 eV."]}, "run_times": {"this_property": ["Our DFT code, r²SCAN single point with density of states, 2 runs (7 atoms, 8×8×8 k-mesh, 15×15×15 k-mesh for the density of states): 14 to 31 s each on 16 vCPUs.", "Of these, the runs added for the analysis of the shells (methods run: r²SCAN) used 3.7 vCPU-minutes.", "Of these, the runs added for the analysis of the Fermi level (methods run: r²SCAN) used 8.3 vCPU-minutes.", "A calculation may also rest on runs that weren't added for it."]}}